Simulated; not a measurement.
{"formula": "Mg48Si34O85(OH)62", "space_group": "Pm", "property": "the elastic constants, and the bulk, shear and Young's moduli, in HSE06", "method": {"name": "small strains in HSE06, starting from the crystal as relaxed in HSE06", "program": "dft", "run_in": "HSE06", "in_general": "The crystal is relaxed in HSE06, with D3 dispersion if its ground state is in HSE06+D3 or has layers, chains or molecules, and strained slightly along each independent direction, in its magnetic order. Each cell's atoms are relaxed on a coarse k-mesh, and r²SCAN's change of stress on a fine one corrects for that, except in magnetic, correlated or nearly gapless insulators. The moduli are Hill's means at 0 K. The DFT code relaxes the crystal and each strained cell's atoms, and gives the stresses. Our own scripts combine them and fit the constants."}, "values": {"bulk_modulus_in_HSE06_in_GPa": null, "shear_modulus_in_HSE06_in_GPa": null, "Young's_modulus_in_HSE06_in_GPa": null}, "structure": {"cell": {"a": 7.353, "b": 9.246, "c": 43.467, "beta": 91.29}, "sites": [["Mg", "1a", 0, 0, 0], ["Mg", "1a", -0.0012, 0, 0.2495], ["Mg", "1a", 0.0214, 0, 0.1245], ["Mg", "1a", 0.8414, 0, 0.6264], ["Mg", "1a", 0.8473, 0, 0.5019], ["Mg", "1a", 0.8725, 0, 0.7506], ["Mg", "1a", 0.9156, 0, 0.3768], ["Mg", "1a", 0.9393, 0, 0.8752], ["Mg", "1b", 0.0166, 0.5, 0.0622], ["Mg", "1b", 0.0161, 0.5, 0.1869], ["Mg", "1b", 0.8397, 0.5, 0.5642], ["Mg", "1b", 0.8516, 0.5, 0.6885], ["Mg", "1b", 0.8665, 0.5, 0.4394], ["Mg", "1b", 0.9019, 0.5, 0.813], ["Mg", "1b", 0.9517, 0.5, 0.3122], ["Mg", "1b", 0.9742, 0.5, 0.9375], ["Mg", "2c", -0.0089, 0.3341, 0.2498], ["Mg", "2c", 0.003, 0.3345, 1.0003], ["Mg", "2c", 0.0164, 0.1657, 0.0626], ["Mg", "2c", 0.0132, 0.1658, 0.1873], ["Mg", "2c", 0.02, 0.3342, 0.1249], ["Mg", "2c", 0.842, 0.3343, 0.626], ["Mg", "2c", 0.8416, 0.1658, 0.5638], ["Mg", "2c", 0.8512, 0.1657, 0.6882], ["Mg", "2c", 0.8506, 0.3342, 0.5015], ["Mg", "2c", 0.8691, 0.3346, 0.7503], ["Mg", "2c", 0.8745, 0.1659, 0.4391], ["Mg", "2c", 0.9038, 0.1664, 0.8123], ["Mg", "2c", 0.9068, 0.3341, 0.376], ["Mg", "2c", 0.9395, 0.3351, 0.8752], ["Mg", "2c", 0.9603, 0.1659, 0.3129], ["Mg", "2c", 0.9724, 0.1663, 0.9382], ["H", "1a", 0.1215, 0, 0.5456], ["H", "1a", 0.1262, 0, 0.6675], ["H", "1a", 0.1646, 0, 0.4242], ["H", "1a", 0.1708, 0, 0.7896], ["H", "1a", 0.2193, 0, 0.9147], ["H", "1a", 0.236, 0, 0.2941], ["H", "1a", 0.2726, 0, 0.0393], ["H", "1a", 0.2781, 0, 0.1661], ["H", "1a", 0.5796, 0, 0.5857], ["H", "1a", 0.5968, 0, 0.7118], ["H", "1a", 0.6039, 0, 0.4579], ["H", "1a", 0.658, 0, 0.8358], ["H", "1a", 0.6847, 0, 0.3323], ["H", "1a", 0.7042, 0, 0.9604], ["H", "1a", 0.7312, 0, 0.2043], ["H", "1a", 0.74, 0, 0.0825], ["H", "1b", 0.1195, 0.5, 0.6065], ["H", "1b", 0.1332, 0.5, 0.4847], ["H", "1b", 0.1412, 0.5, 0.7284], ["H", "1b", 0.2011, 0.5, 0.8531], ["H", "1b", 0.1826, 0.5, 0.3567], ["H", "1b", 0.2545, 0.5, 0.9761], ["H", "1b", 0.2611, 0.5, 0.2307], ["H", "1b", 0.2808, 0.5, 0.1026], ["H", "1b", 0.5835, 0.5, 0.6487], ["H", "1b", 0.5849, 0.5, 0.5224], ["H", "1b", 0.6192, 0.5, 0.7748], ["H", "1b", 0.6306, 0.5, 0.3946], ["H", "1b", 0.6771, 0.5, 0.8971], ["H", "1b", 0.7016, 0.5, 0.2649], ["H", "1b", 0.7296, 0.5, 0.0216], ["H", "1b", 0.7409, 0.5, 0.1434], ["H", "2c", 0.2214, 0.3255, 0.915], ["H", "2c", 0.225, 0.3292, 0.2951], ["H", "2c", 0.2537, 0.1711, 0.9784], ["H", "2c", 0.2738, 0.3264, 0.0419], ["H", "2c", 0.2624, 0.1777, 0.2305], ["H", "2c", 0.278, 0.3243, 0.1674], ["H", "2c", 0.281, 0.1747, 0.1046], ["H", "2c", 0.5851, 0.176, 0.5213], ["H", "2c", 0.5794, 0.3249, 0.5839], ["H", "2c", 0.5831, 0.1741, 0.6464], ["H", "2c", 0.5956, 0.3269, 0.7091], ["H", "2c", 0.6027, 0.3221, 0.4582], ["H", "2c", 0.6201, 0.1706, 0.7725], ["H", "2c", 0.6419, 0.1705, 0.3936], ["H", "2c", 0.6563, 0.3255, 0.8359], ["Si", "2c", 0.2182, 0.1658, 0.6069], ["Si", "2c", 0.22, 0.3344, 0.5466], ["Si", "2c", 0.2248, 0.3342, 0.6673], ["Si", "2c", 0.2312, 0.1652, 0.4866], ["Si", "2c", 0.24, 0.1655, 0.7275], ["Si", "2c", 0.2529, 0.3358, 0.4269], ["Si", "2c", 0.2639, 0.3355, 0.7873], ["Si", "2c", 0.3066, 0.1642, 0.8468], ["Si", "2c", 0.3002, 0.1665, 0.3675], ["Si", "2c", 0.5711, 0.1643, 0.903], ["Si", "2c", 0.5667, 0.3335, 0.3217], ["Si", "2c", 0.6104, 0.3355, 0.9625], ["Si", "2c", 0.6127, 0.1643, 0.2622], ["Si", "2c", 0.6305, 0.1654, 0.0223], ["Si", "2c", 0.6329, 0.3348, 0.2026], ["Si", "2c", 0.6412, 0.3344, 0.0824], ["Si", "2c", 0.6421, 0.1656, 0.1426], ["O", "1a", -0.0083, 0, 0.5443], ["O", "1a", -0.0036, 0, 0.6674], ["O", "1a", 0.0358, 0, 0.4208], ["O", "1a", 0.0411, 0, 0.7905], ["O", "1a", 0.0889, 0, 0.9149], ["O", "1a", 0.1059, 0, 0.2945], ["O", "1a", 0.1429, 0, 0.0409], ["O", "1a", 0.1482, 0, 0.167], ["O", "1a", 0.2991, 0, 0.6051], ["O", "1a", 0.3128, 0, 0.4853], ["O", "1a", 0.32, 0, 0.7248], ["O", "1a", 0.3734, 0, 0.8385], ["O", "1a", 0.3707, 0, 0.3695], ["O", "1a", 0.5038, 0, 0.9112], ["O", "1a", 0.5299, 0, 0.2632], ["O", "1a", 0.5611, 0, 0.1445], ["O", "1a", 0.5503, 0, 0.025], ["O", "1a", 0.7094, 0, 0.5845], ["O", "1a", 0.7265, 0, 0.7101], ["O", "1a", 0.734, 0, 0.4581], ["O", "1a", 0.7884, 0, 0.8357], ["O", "1a", 0.8147, 0, 0.3319], ["O", "1a", 0.834, 0, 0.9598], ["O", "1a", 0.8608, 0, 0.2063], ["O", "1a", 0.8698, 0, 0.083], ["O", "1b", 0.0037, 0.5, 0.4827], ["O", "1b", 0.0115, 0.5, 0.7289], ["O", "1b", 0.0713, 0.5, 0.8526], ["O", "1b", 0.0526, 0.5, 0.357], ["O", "1b", 0.1248, 0.5, 0.9778], ["O", "1b", 0.131, 0.5, 0.2307], ["O", "1b", 0.151, 0.5, 0.1039], ["O", "1b", 0.3012, 0.5, 0.545], ["O", "1b", 0.3053, 0.5, 0.6652], ["O", "1b", 0.3427, 0.5, 0.7831], ["O", "1b", 0.3357, 0.5, 0.4265], ["O", "1b", 0.4953, 0.5, 0.3204], ["O", "1b", 0.5315, 0.5, 0.9667], ["O", "1b", 0.5513, 0.5, 0.2042], ["O", "1b", 0.5605, 0.5, 0.0846], ["O", "1b", 0.7132, 0.5, 0.6473], ["O", "1b", 0.7148, 0.5, 0.5216], ["O", "1b", 0.7489, 0.5, 0.7731], ["O", "1b", 0.7607, 0.5, 0.3944], ["O", "1b", 0.807, 0.5, 0.8978], ["O", "1b", 0.8305, 0.5, 0.2682], ["O", "1b", 0.8594, 0.5, 0.0215], ["O", "1b", 0.8706, 0.5, 0.1446], ["O", "1b", 0.9897, 0.5, 0.6059], ["O", "2c", 0.0014, 0.1662, 0.6061], ["O", "2c", 0.0033, 0.334, 0.5447], ["O", "2c", 0.0081, 0.3337, 0.6675], ["O", "2c", 0.0148, 0.1656, 0.4833], ["O", "2c", 0.0235, 0.1664, 0.7288], ["O", "2c", 0.0375, 0.3358, 0.4217], ["O", "2c", 0.0481, 0.3338, 0.79], ["O", "2c", 0.0874, 0.1733, 0.3586], ["O", "2c", 0.0931, 0.1674, 0.8534], ["O", "2c", 0.0914, 0.3309, 0.9153], ["O", "2c", 0.095, 0.3332, 0.2943], ["O", "2c", 0.1236, 0.1669, 0.9783], ["O", "2c", 0.1326, 0.1691, 0.2306], ["O", "2c", 0.1437, 0.3321, 0.0414], ["O", "2c", 0.148, 0.3317, 0.1673], ["O", "2c", 0.151, 0.1681, 0.1043], ["O", "2c", 0.3002, 0.2587, 0.5782], ["O", "2c", 0.3028, 0.242, 0.6381], ["O", "2c", 0.3063, 0.2404, 0.5185], ["O", "2c", 0.3138, 0.2583, 0.6982], ["O", "2c", 0.3214, 0.2604, 0.4592], ["O", "2c", 0.3335, 0.2397, 0.7582], ["O", "2c", 0.3618, 0.2668, 0.8179], ["O", "2c", 0.3502, 0.2414, 0.4005], ["O", "2c", 0.44, 0.2211, 0.8748], ["O", "2c", 0.4342, 0.2487, 0.3445], ["O", "2c", 0.5141, 0.2675, 0.9317], ["O", "2c", 0.5164, 0.2608, 0.2885], ["O", "2c", 0.5389, 0.2388, 0.9914], ["O", "2c", 0.5436, 0.2383, 0.2299], ["O", "2c", 0.5545, 0.2595, 0.0512], ["O", "2c", 0.5568, 0.2606, 0.1707], ["O", "2c", 0.5606, 0.2404, 0.1111], ["O", "2c", 0.7094, 0.3318, 0.5842], ["O", "2c", 0.7131, 0.1679, 0.6469], ["O", "2c", 0.715, 0.1684, 0.5213], ["O", "2c", 0.7257, 0.3323, 0.7096], ["O", "2c", 0.7324, 0.3308, 0.4581], ["O", "2c", 0.7502, 0.1668, 0.7725], ["O", "2c", 0.7719, 0.1668, 0.3945], ["O", "2c", 0.7861, 0.3309, 0.8353], ["O", "2c", 0.7851, 0.1674, 0.8969], ["O", "2c", 0.7799, 0.3268, 0.3303], ["O", "2c", 0.8265, 0.3338, 0.9603], ["O", "2c", 0.8283, 0.1642, 0.2673], ["O", "2c", 0.8471, 0.1663, 0.0215], ["O", "2c", 0.8494, 0.3344, 0.2057], ["O", "2c", 0.8589, 0.166, 0.1443], ["O", "2c", 0.858, 0.3338, 0.0829]], "relaxed_in": "HSE06", "starting_structure": "a measured one from the Crystallography Open Database"}, "notes_on_the_results": {"notes": ["There are no elastic constants in HSE06. The strained cells are first relaxed in r²SCAN, from HSE06's structure. There a strain of about 1% moves atoms by up to 0.16 Å, too far for the stresses to be taken as linear in it. So in that functional, and at that lattice, the crystal is very soft along that motion, or unstable. Atoms of the site O75 move furthest, one of them roughly along [1−20], under the strain ε₂ = −1%, ε₄ = +1.5% (x along a and y in the plane of a and b)."]}, "run_times": {"this_calculation": ["r²SCAN relaxation in a fixed cell for the elastic constants, 9 runs (291 atoms, 12 k-points): from 8.8 min (6 steps) to 31 min (7 steps) on 16 vCPUs, summing to 2.8 h."]}}